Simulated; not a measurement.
{"series": "XPS lines: N in place of the Ge on the dangling bonds in a stack of Al₂O₃ on Ge(001)", "what_changes": "the site. The atom with the hole differs too, as each member says", "about": "These values are gathered from the members' own records, and the series may have further members that aren't given here. A pair of members is compared in the methods that have both. The methods disagree on it if two put it in opposite orders, each by more than any stated margin, and it's otherwise too close to tell if one is within that margin. Signs are counted likewise. A percentage is null where the mean size is within the margin. Agreement between methods doesn't show that they're right.", "quantities": [{"quantity": "the change that the defect makes in an atom's Ge 2p binding energy, in eV, with the defect in charge 0", "methods_and_checks": ["XPS binding energies by ΔSCF in VASP 6.6.1, with plane waves to 420 eV and PAW potentials, in the screened hybrid HSE06, the meta-GGA r²SCAN and the GGA PBEsol, each self-consistent. A binding energy is the total energy with one core electron taken from one atom, less the ground state's, with the atoms held. The valence electrons relax about the hole. The hole is spherical and has no spin, and the other core electrons are frozen, so there are no multiplets, spin–orbit splittings, satellites or widths. The structures were relaxed beforehand in our DFT code's HSE06. The runs have the one k-point (¼, ¼, ¼). The electron leaves the cell, and the hole's periodic images are removed by this study's own solution of Komsa and Pasquarello's model, with the layers' calculated optical permittivities. That leaves a lone hole at its nearest interface, with the thick layer on each side going on for ever, and with any layer of under 8.5 Å between them as it is. No layer has free carriers. The defect has the lowest form that a search found near its site, from starts that were built by rule or proposed by learned potentials. It's named as it was built, and its bonds show what it became. Only a few of the added and near atoms have a hole. Most near ones were picked for a bond to an added atom or for the largest change of their potential in our DFT code, so they aren't typical. Each charge has the spin that a search for lower electronic states found in our DFT code, and keeps it with the hole. Of the charges that stayed at the defect, those given are up to three that HSE06 has lowest as the Fermi level crosses the gap of Ge, with the one at its top, and the neutral one of a bare O vacancy. None under −4 was tried, and those over +4 only for some impurities and added protons. The defect's own images are removed by that model too, with static permittivities, and its cell is lined up with the clean stack at the far atoms. Each binding energy is calculated as a difference from the same line in a gas. A shift uses no measured value. The valence edge of Ge is its bulk's, at the layer's middle in the clean stack, in each functional's own bands, and a crystal's includes spin–orbit coupling. Its distance from this cell's last filled level is our DFT code's, with r²SCAN's for PBEsol. A measurement from the Fermi level is higher by that level's height over the edge. Against measurements, this study's HSE06 values (r²SCAN's at metals) were off on average by 0.32 eV (28.4%) in 55 shifts of atoms at interfaces or defects (with the right sign in 50 of the 51 of 0.3 eV or more), 0.33 eV (12.1%) in 16 shifts between layers (with the right sign in 16 of the 16 of 0.3 eV or more) and 0.42 eV (42% of a typical shift of 1 eV) in 38 lines counted from another element's or from a metal's Fermi level. Our marks are 25% with nine right signs in ten for each of the first two groups, and 0.5 eV for the third. By those, the first misses. Without GeO₂'s values, whose miss led us to change Ge's PAW file, the first group was 0.29 eV (26.6%) off, and the first misses. 49 more measured values have no calculated one. A measured peak's assignment to a bonding is itself often inferred, and some were measured on another shell, as Ga's and Ge's 3d. Of the shifts in the first two groups, Ge's 5 were 0.70 eV (39%) off, too small. As a test of the frozen core, HSE06's shifts between gas molecules were set against all-electron ΔSCF in PySCF: Ge 2p was, on average over 4 shifts, 0.04 eV (1%) too large. Each value is one atom's, in one small model, and atoms of one bonding differ by a few tenths of an eV in a glass. The core is frozen but for the hole."], "members": [{"member": "a dangling bond on Ge, backed by three Ge, with N in place of the Ge (built at H104 and Ge93), 1.1 Å into the Ge from interface 1: Ge87, bonded to the added N, with bonds to three Ge and one N", "HSE06": 0.55, "r²SCAN": 0.49, "PBEsol": 0.38}, {"member": "a dangling bond on Ge, backed by three Ge, with N in place of the Ge (built at H116 and Ge6), 1.2 Å into the Ge from interface 2: Ge16, bonded to the added N, with bonds to three Ge and one N", "HSE06": 0.57, "r²SCAN": 0.46}], "agreement": {"margin": 0.1, "all methods": {"on_each_member's_sign": {"agree": 2, "disagree": 0}, "on_each_pair's_order": {"agree": 0, "disagree": 0, "too_close_to_tell": 1}}, "r²SCAN against HSE06": {"on_each_member's_sign": {"agree": 2, "disagree": 0}, "on_each_pair's_order": {"agree": 0, "disagree": 0, "too_close_to_tell": 1}, "mean_difference": -0.085, "mean_absolute_difference_as_percent_of_the_mean_size": 15.2, "mean_absolute_difference_in_changes_between_members_as_percent_of_their_mean_size": null}}}, {"quantity": "the change that the defect makes in an atom's Ge 2p binding energy, in eV, with the defect in charge −1", "methods_and_checks": ["XPS binding energies by ΔSCF in VASP 6.6.1, with plane waves to 420 eV and PAW potentials, in the screened hybrid HSE06, the meta-GGA r²SCAN and the GGA PBEsol, each self-consistent. A binding energy is the total energy with one core electron taken from one atom, less the ground state's, with the atoms held. The valence electrons relax about the hole. The hole is spherical and has no spin, and the other core electrons are frozen, so there are no multiplets, spin–orbit splittings, satellites or widths. The structures were relaxed beforehand in our DFT code's HSE06. The runs have the one k-point (¼, ¼, ¼). The electron leaves the cell, and the hole's periodic images are removed by this study's own solution of Komsa and Pasquarello's model, with the layers' calculated optical permittivities. That leaves a lone hole at its nearest interface, with the thick layer on each side going on for ever, and with any layer of under 8.5 Å between them as it is. No layer has free carriers. The defect has the lowest form that a search found near its site, from starts that were built by rule or proposed by learned potentials. It's named as it was built, and its bonds show what it became. Only a few of the added and near atoms have a hole. Most near ones were picked for a bond to an added atom or for the largest change of their potential in our DFT code, so they aren't typical. Each charge has the spin that a search for lower electronic states found in our DFT code, and keeps it with the hole. Of the charges that stayed at the defect, those given are up to three that HSE06 has lowest as the Fermi level crosses the gap of Ge, with the one at its top, and the neutral one of a bare O vacancy. None under −4 was tried, and those over +4 only for some impurities and added protons. The defect's own images are removed by that model too, with static permittivities, and its cell is lined up with the clean stack at the far atoms. Each binding energy is calculated as a difference from the same line in a gas. A shift uses no measured value. The valence edge of Ge is its bulk's, at the layer's middle in the clean stack, in each functional's own bands, and a crystal's includes spin–orbit coupling. Its distance from this cell's last filled level is our DFT code's, with r²SCAN's for PBEsol. A measurement from the Fermi level is higher by that level's height over the edge. Against measurements, this study's HSE06 values (r²SCAN's at metals) were off on average by 0.32 eV (28.4%) in 55 shifts of atoms at interfaces or defects (with the right sign in 50 of the 51 of 0.3 eV or more), 0.33 eV (12.1%) in 16 shifts between layers (with the right sign in 16 of the 16 of 0.3 eV or more) and 0.42 eV (42% of a typical shift of 1 eV) in 38 lines counted from another element's or from a metal's Fermi level. Our marks are 25% with nine right signs in ten for each of the first two groups, and 0.5 eV for the third. By those, the first misses. Without GeO₂'s values, whose miss led us to change Ge's PAW file, the first group was 0.29 eV (26.6%) off, and the first misses. 49 more measured values have no calculated one. A measured peak's assignment to a bonding is itself often inferred, and some were measured on another shell, as Ga's and Ge's 3d. Of the shifts in the first two groups, Ge's 5 were 0.70 eV (39%) off, too small. As a test of the frozen core, HSE06's shifts between gas molecules were set against all-electron ΔSCF in PySCF: Ge 2p was, on average over 4 shifts, 0.04 eV (1%) too large. Each value is one atom's, in one small model, and atoms of one bonding differ by a few tenths of an eV in a glass. The core is frozen but for the hole."], "members": [{"member": "a dangling bond on Ge, backed by three Ge, with N in place of the Ge (built at H104 and Ge93), 1.1 Å into the Ge from interface 1: Ge87, bonded to the added N, with bonds to three Ge and one N", "HSE06": 0.09}, {"member": "a dangling bond on Ge, backed by three Ge, with N in place of the Ge (built at H116 and Ge6), 1.2 Å into the Ge from interface 2: Ge16, bonded to the added N, with bonds to three Ge and one N", "HSE06": -0.08, "r²SCAN": -0.08}]}, {"quantity": "the added atom's N 1s binding energy from the valence edge of Ge, in eV, with the defect in charge 0", "methods_and_checks": ["XPS binding energies by ΔSCF in VASP 6.6.1, with plane waves to 420 eV and PAW potentials, in the screened hybrid HSE06, the meta-GGA r²SCAN and the GGA PBEsol, each self-consistent. A binding energy is the total energy with one core electron taken from one atom, less the ground state's, with the atoms held. The valence electrons relax about the hole. The hole is spherical and has no spin, and the other core electrons are frozen, so there are no multiplets, spin–orbit splittings, satellites or widths. The structures were relaxed beforehand in our DFT code's HSE06. The runs have the one k-point (¼, ¼, ¼). The electron leaves the cell, and the hole's periodic images are removed by this study's own solution of Komsa and Pasquarello's model, with the layers' calculated optical permittivities. That leaves a lone hole at its nearest interface, with the thick layer on each side going on for ever, and with any layer of under 8.5 Å between them as it is. No layer has free carriers. The defect has the lowest form that a search found near its site, from starts that were built by rule or proposed by learned potentials. It's named as it was built, and its bonds show what it became. Only a few of the added and near atoms have a hole. Most near ones were picked for a bond to an added atom or for the largest change of their potential in our DFT code, so they aren't typical. Each charge has the spin that a search for lower electronic states found in our DFT code, and keeps it with the hole. Of the charges that stayed at the defect, those given are up to three that HSE06 has lowest as the Fermi level crosses the gap of Ge, with the one at its top, and the neutral one of a bare O vacancy. None under −4 was tried, and those over +4 only for some impurities and added protons. The defect's own images are removed by that model too, with static permittivities, and its cell is lined up with the clean stack at the far atoms. Each binding energy is calculated as a difference from the same line in a gas, and put on an absolute scale by the measured N 1s at 405.56 eV in NH₃ (as given in Huang, J. Chem. Theory Comput., 20, 7990, 2024). A shift uses no measured value. The valence edge of Ge is its bulk's, at the layer's middle in the clean stack, in each functional's own bands, and a crystal's includes spin–orbit coupling. Its distance from this cell's last filled level is our DFT code's, with r²SCAN's for PBEsol. A measurement from the Fermi level is higher by that level's height over the edge. Against measurements, this study's HSE06 values (r²SCAN's at metals) were off on average by 0.32 eV (28.4%) in 55 shifts of atoms at interfaces or defects (with the right sign in 50 of the 51 of 0.3 eV or more), 0.33 eV (12.1%) in 16 shifts between layers (with the right sign in 16 of the 16 of 0.3 eV or more) and 0.42 eV (42% of a typical shift of 1 eV) in 38 lines counted from another element's or from a metal's Fermi level. Our marks are 25% with nine right signs in ten for each of the first two groups, and 0.5 eV for the third. By those, the first misses. Without GeO₂'s values, whose miss led us to change Ge's PAW file, the first group was 0.29 eV (26.6%) off, and the first misses. 49 more measured values have no calculated one. A measured peak's assignment to a bonding is itself often inferred, and some were measured on another shell, as Ga's and Ge's 3d. As a test of the frozen core, HSE06's shifts between gas molecules were set against all-electron ΔSCF in PySCF: N 1s was, on average over 5 shifts, 0.07 eV (2%) off. Each value is one atom's, in one small model, and atoms of one bonding differ by a few tenths of an eV in a glass. The core is frozen but for the hole."], "members": [{"member": "a dangling bond on Ge, backed by three Ge, with N in place of the Ge (built at H104 and Ge93), 1.1 Å into the Ge from interface 1: N243, added, with bonds to three Ge", "HSE06": 396.79, "r²SCAN": 396.85, "PBEsol": 397.09}, {"member": "a dangling bond on Ge, backed by three Ge, with N in place of the Ge (built at H116 and Ge6), 1.2 Å into the Ge from interface 2: N243, added, with bonds to three Ge", "HSE06": 397.08, "r²SCAN": 397.12, "PBEsol": 397.43}], "agreement": {"margin": 0.1, "all methods": {"on_each_member's_sign": {"agree": 2, "disagree": 0}, "on_each_pair's_order": {"agree": 1, "disagree": 0}}, "r²SCAN against HSE06": {"on_each_member's_sign": {"agree": 2, "disagree": 0}, "on_each_pair's_order": {"agree": 1, "disagree": 0}, "mean_difference": 0.05, "mean_absolute_difference_as_percent_of_the_mean_size": 0.0, "mean_absolute_difference_in_changes_between_members_as_percent_of_their_mean_size": 6.9}, "PBEsol against HSE06": {"on_each_member's_sign": {"agree": 2, "disagree": 0}, "on_each_pair's_order": {"agree": 1, "disagree": 0}, "mean_difference": 0.325, "mean_absolute_difference_as_percent_of_the_mean_size": 0.1, "mean_absolute_difference_in_changes_between_members_as_percent_of_their_mean_size": 17.2}}}, {"quantity": "the added atom's N 1s binding energy from the valence edge of Ge, in eV, with the defect in charge −1", "methods_and_checks": ["XPS binding energies by ΔSCF in VASP 6.6.1, with plane waves to 420 eV and PAW potentials, in the screened hybrid HSE06, the meta-GGA r²SCAN and the GGA PBEsol, each self-consistent. A binding energy is the total energy with one core electron taken from one atom, less the ground state's, with the atoms held. The valence electrons relax about the hole. The hole is spherical and has no spin, and the other core electrons are frozen, so there are no multiplets, spin–orbit splittings, satellites or widths. The structures were relaxed beforehand in our DFT code's HSE06. The runs have the one k-point (¼, ¼, ¼). The electron leaves the cell, and the hole's periodic images are removed by this study's own solution of Komsa and Pasquarello's model, with the layers' calculated optical permittivities. That leaves a lone hole at its nearest interface, with the thick layer on each side going on for ever, and with any layer of under 8.5 Å between them as it is. No layer has free carriers. The defect has the lowest form that a search found near its site, from starts that were built by rule or proposed by learned potentials. It's named as it was built, and its bonds show what it became. Only a few of the added and near atoms have a hole. Most near ones were picked for a bond to an added atom or for the largest change of their potential in our DFT code, so they aren't typical. Each charge has the spin that a search for lower electronic states found in our DFT code, and keeps it with the hole. Of the charges that stayed at the defect, those given are up to three that HSE06 has lowest as the Fermi level crosses the gap of Ge, with the one at its top, and the neutral one of a bare O vacancy. None under −4 was tried, and those over +4 only for some impurities and added protons. The defect's own images are removed by that model too, with static permittivities, and its cell is lined up with the clean stack at the far atoms. Each binding energy is calculated as a difference from the same line in a gas, and put on an absolute scale by the measured N 1s at 405.56 eV in NH₃ (as given in Huang, J. Chem. Theory Comput., 20, 7990, 2024). A shift uses no measured value. The valence edge of Ge is its bulk's, at the layer's middle in the clean stack, in each functional's own bands, and a crystal's includes spin–orbit coupling. Its distance from this cell's last filled level is our DFT code's, with r²SCAN's for PBEsol. A measurement from the Fermi level is higher by that level's height over the edge. Against measurements, this study's HSE06 values (r²SCAN's at metals) were off on average by 0.32 eV (28.4%) in 55 shifts of atoms at interfaces or defects (with the right sign in 50 of the 51 of 0.3 eV or more), 0.33 eV (12.1%) in 16 shifts between layers (with the right sign in 16 of the 16 of 0.3 eV or more) and 0.42 eV (42% of a typical shift of 1 eV) in 38 lines counted from another element's or from a metal's Fermi level. Our marks are 25% with nine right signs in ten for each of the first two groups, and 0.5 eV for the third. By those, the first misses. Without GeO₂'s values, whose miss led us to change Ge's PAW file, the first group was 0.29 eV (26.6%) off, and the first misses. 49 more measured values have no calculated one. A measured peak's assignment to a bonding is itself often inferred, and some were measured on another shell, as Ga's and Ge's 3d. As a test of the frozen core, HSE06's shifts between gas molecules were set against all-electron ΔSCF in PySCF: N 1s was, on average over 5 shifts, 0.07 eV (2%) off. Each value is one atom's, in one small model, and atoms of one bonding differ by a few tenths of an eV in a glass. The core is frozen but for the hole."], "members": [{"member": "a dangling bond on Ge, backed by three Ge, with N in place of the Ge (built at H104 and Ge93), 1.1 Å into the Ge from interface 1: N243, added, with bonds to three Ge", "HSE06": 396.34}, {"member": "a dangling bond on Ge, backed by three Ge, with N in place of the Ge (built at H116 and Ge6), 1.2 Å into the Ge from interface 2: N243, added, with bonds to three Ge", "HSE06": 396.5, "r²SCAN": 396.62}]}, {"quantity": "the change that the defect makes in an atom's O 1s binding energy, in eV, with the defect in charge 0", "methods_and_checks": ["XPS binding energies by ΔSCF in VASP 6.6.1, with plane waves to 420 eV and PAW potentials, in the screened hybrid HSE06, the meta-GGA r²SCAN and the GGA PBEsol, each self-consistent. A binding energy is the total energy with one core electron taken from one atom, less the ground state's, with the atoms held. The valence electrons relax about the hole. The hole is spherical and has no spin, and the other core electrons are frozen, so there are no multiplets, spin–orbit splittings, satellites or widths. The structures were relaxed beforehand in our DFT code's HSE06. The runs have the one k-point (¼, ¼, ¼). The electron leaves the cell, and the hole's periodic images are removed by this study's own solution of Komsa and Pasquarello's model, with the layers' calculated optical permittivities. That leaves a lone hole at its nearest interface, with the thick layer on each side going on for ever, and with any layer of under 8.5 Å between them as it is. No layer has free carriers. The defect has the lowest form that a search found near its site, from starts that were built by rule or proposed by learned potentials. It's named as it was built, and its bonds show what it became. Only a few of the added and near atoms have a hole. Most near ones were picked for a bond to an added atom or for the largest change of their potential in our DFT code, so they aren't typical. Each charge has the spin that a search for lower electronic states found in our DFT code, and keeps it with the hole. Of the charges that stayed at the defect, those given are up to three that HSE06 has lowest as the Fermi level crosses the gap of Ge, with the one at its top, and the neutral one of a bare O vacancy. None under −4 was tried, and those over +4 only for some impurities and added protons. The defect's own images are removed by that model too, with static permittivities, and its cell is lined up with the clean stack at the far atoms. Each binding energy is calculated as a difference from the same line in a gas, and put on an absolute scale by the measured O 1s at 539.9 eV in H₂O (as given in Huang, J. Chem. Theory Comput., 20, 7990, 2024). A shift uses no measured value. The valence edge of Ge is its bulk's, at the layer's middle in the clean stack, in each functional's own bands, and a crystal's includes spin–orbit coupling. Its distance from this cell's last filled level is our DFT code's, with r²SCAN's for PBEsol. A measurement from the Fermi level is higher by that level's height over the edge. Against measurements, this study's HSE06 values (r²SCAN's at metals) were off on average by 0.32 eV (28.4%) in 55 shifts of atoms at interfaces or defects (with the right sign in 50 of the 51 of 0.3 eV or more), 0.33 eV (12.1%) in 16 shifts between layers (with the right sign in 16 of the 16 of 0.3 eV or more) and 0.42 eV (42% of a typical shift of 1 eV) in 38 lines counted from another element's or from a metal's Fermi level. Our marks are 25% with nine right signs in ten for each of the first two groups, and 0.5 eV for the third. By those, the first misses. Without GeO₂'s values, whose miss led us to change Ge's PAW file, the first group was 0.29 eV (26.6%) off, and the first misses. 49 more measured values have no calculated one. A measured peak's assignment to a bonding is itself often inferred, and some were measured on another shell, as Ga's and Ge's 3d. Of the shifts in the first two groups, O's 12 were 0.50 eV (32.1%) off. As a test of the frozen core, HSE06's shifts between gas molecules were set against all-electron ΔSCF in PySCF: O 1s was, on average over 15 shifts, 0.02 eV (1%) off. Each value is one atom's, in one small model, and atoms of one bonding differ by a few tenths of an eV in a glass. The core is frozen but for the hole."], "members": [{"member": "a dangling bond on Ge, backed by three Ge, with N in place of the Ge (built at H104 and Ge93), 1.1 Å into the Ge from interface 1: O105, 3.4 Å from the defect's centre, with bonds to two Al and one Ge", "HSE06": -0.15, "r²SCAN": -0.16, "PBEsol": -0.2}, {"member": "a dangling bond on Ge, backed by three Ge, with N in place of the Ge (built at H116 and Ge6), 1.2 Å into the Ge from interface 2: O108, 4.2 Å from the defect's centre, with bonds to two Ge and one Al", "HSE06": -0.03, "r²SCAN": -0.02, "PBEsol": -0.03}], "agreement": {"margin": 0.1, "all methods": {"on_each_member's_sign": {"agree": 1, "disagree": 0, "too_close_to_tell": 1}, "on_each_pair's_order": {"agree": 1, "disagree": 0}}, "r²SCAN against HSE06": {"on_each_member's_sign": {"agree": 1, "disagree": 0, "too_close_to_tell": 1}, "on_each_pair's_order": {"agree": 1, "disagree": 0}, "mean_difference": 0.0, "mean_absolute_difference_as_percent_of_the_mean_size": null, "mean_absolute_difference_in_changes_between_members_as_percent_of_their_mean_size": 16.7}, "PBEsol against HSE06": {"on_each_member's_sign": {"agree": 1, "disagree": 0, "too_close_to_tell": 1}, "on_each_pair's_order": {"agree": 1, "disagree": 0}, "mean_difference": -0.025, "mean_absolute_difference_as_percent_of_the_mean_size": null, "mean_absolute_difference_in_changes_between_members_as_percent_of_their_mean_size": 41.7}}}, {"quantity": "the change that the defect makes in an atom's O 1s binding energy, in eV, with the defect in charge −1", "methods_and_checks": ["XPS binding energies by ΔSCF in VASP 6.6.1, with plane waves to 420 eV and PAW potentials, in the screened hybrid HSE06, the meta-GGA r²SCAN and the GGA PBEsol, each self-consistent. A binding energy is the total energy with one core electron taken from one atom, less the ground state's, with the atoms held. The valence electrons relax about the hole. The hole is spherical and has no spin, and the other core electrons are frozen, so there are no multiplets, spin–orbit splittings, satellites or widths. The structures were relaxed beforehand in our DFT code's HSE06. The runs have the one k-point (¼, ¼, ¼). The electron leaves the cell, and the hole's periodic images are removed by this study's own solution of Komsa and Pasquarello's model, with the layers' calculated optical permittivities. That leaves a lone hole at its nearest interface, with the thick layer on each side going on for ever, and with any layer of under 8.5 Å between them as it is. No layer has free carriers. The defect has the lowest form that a search found near its site, from starts that were built by rule or proposed by learned potentials. It's named as it was built, and its bonds show what it became. Only a few of the added and near atoms have a hole. Most near ones were picked for a bond to an added atom or for the largest change of their potential in our DFT code, so they aren't typical. Each charge has the spin that a search for lower electronic states found in our DFT code, and keeps it with the hole. Of the charges that stayed at the defect, those given are up to three that HSE06 has lowest as the Fermi level crosses the gap of Ge, with the one at its top, and the neutral one of a bare O vacancy. None under −4 was tried, and those over +4 only for some impurities and added protons. The defect's own images are removed by that model too, with static permittivities, and its cell is lined up with the clean stack at the far atoms. Each binding energy is calculated as a difference from the same line in a gas, and put on an absolute scale by the measured O 1s at 539.9 eV in H₂O (as given in Huang, J. Chem. Theory Comput., 20, 7990, 2024). A shift uses no measured value. The valence edge of Ge is its bulk's, at the layer's middle in the clean stack, in each functional's own bands, and a crystal's includes spin–orbit coupling. Its distance from this cell's last filled level is our DFT code's, with r²SCAN's for PBEsol. A measurement from the Fermi level is higher by that level's height over the edge. Against measurements, this study's HSE06 values (r²SCAN's at metals) were off on average by 0.32 eV (28.4%) in 55 shifts of atoms at interfaces or defects (with the right sign in 50 of the 51 of 0.3 eV or more), 0.33 eV (12.1%) in 16 shifts between layers (with the right sign in 16 of the 16 of 0.3 eV or more) and 0.42 eV (42% of a typical shift of 1 eV) in 38 lines counted from another element's or from a metal's Fermi level. Our marks are 25% with nine right signs in ten for each of the first two groups, and 0.5 eV for the third. By those, the first misses. Without GeO₂'s values, whose miss led us to change Ge's PAW file, the first group was 0.29 eV (26.6%) off, and the first misses. 49 more measured values have no calculated one. A measured peak's assignment to a bonding is itself often inferred, and some were measured on another shell, as Ga's and Ge's 3d. Of the shifts in the first two groups, O's 12 were 0.50 eV (32.1%) off. As a test of the frozen core, HSE06's shifts between gas molecules were set against all-electron ΔSCF in PySCF: O 1s was, on average over 15 shifts, 0.02 eV (1%) off. Each value is one atom's, in one small model, and atoms of one bonding differ by a few tenths of an eV in a glass. The core is frozen but for the hole."], "members": [{"member": "a dangling bond on Ge, backed by three Ge, with N in place of the Ge (built at H104 and Ge93), 1.1 Å into the Ge from interface 1: O105, 3.4 Å from the defect's centre, with bonds to two Al and one Ge", "HSE06": -0.48}, {"member": "a dangling bond on Ge, backed by three Ge, with N in place of the Ge (built at H116 and Ge6), 1.2 Å into the Ge from interface 2: O108, 4.2 Å from the defect's centre, with bonds to two Ge and one Al", "HSE06": -0.35, "r²SCAN": -0.31}]}]}